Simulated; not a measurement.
{"formula": "CdBeSe2", "space_group": "Pna2_1", "property": "point defect", "of": {"defect": "interstitial Be"}, "method": {"name": "r²SCAN supercell at one k-point, searched from several starting structures in PBEsol, corrected for its size, and set against HSE06's band edges", "program": "VASP 6.6.1, with our DFT code for the band edges and the permittivity, and pydefect 0.10.1 for the correction"}, "notes": ["Charges from +2 to −4 were calculated, in a supercell of 64 atoms whose images lie 12.4 Å apart. There, at one mean-value k-point, away from Γ, VASP relaxed 16 defect structures with PBEsol, and then, with r²SCAN, the best at each charge that the defect held. A relaxation stops, often at its first step in the second functional, once it is predicted to gain under 4 meV more in the first or 8 meV in the second, and that gain is counted. One that runs out of steps may have up to 50 meV left. The size correction (after Kumagai and Oba) uses a static permittivity of 9.0 to 9.7 by axis.", "The remaining notes are on the crystal's structure and ground state.", "The gap in r²SCAN is typically 20 to 30% too narrow, by our tests."], "caution": "Some of these results are doubtful; see the notes after them.", "values": {"host_band_gap_eV": 2.81, "stable_charges": [2, 1, -1], "further_charges_may_be_stable": true, "transition_levels": [{"charges": "+2/+1", "above_valence_band_eV": 1.8, "below_conduction_band_eV": 1.01}, {"charges": "+1/-1", "above_valence_band_eV": 2.55, "below_conduction_band_eV": 0.27}], "formation_energy_with_fermi_level_at_valence_band_top_eV": {"+2": -0.55, "+1": 1.25, "0": 3.84, "-1": 6.35, "-2": 9.28, "-3": 12.94}, "formation_energy_with_fermi_level_in_mid_gap_eV": 2.26, "growth_for_these_energies": {"favours_the_defect": "most", "chemical_potentials_from_elements_at_0_K_eV": {"Be": -0.35}, "in_equilibrium_with": ["the phases into which the crystal would decompose, in its place", "elemental Cd", "solid BeSe from the Materials Project", "solid CdSe from the Materials Project"]}, "opposite_growth": {"chemical_potentials_from_elements_at_0_K_eV": {"Be": -1.88}, "in_equilibrium_with": ["the phases into which the crystal would decompose, in its place", "elemental Se", "solid BeSe from the Materials Project"], "adds_to_formation_energy_eV": 1.53}, "unpaired_electrons": {"+2": 0, "+1": 1, "-1": 1}, "capture_of_a_carrier": {"charge_before": 1, "captures": "hole", "zero_phonon_line_eV": 1.81, "relaxation_energy_eV": 0.67, "mean_phonon_energy_meV": 36, "huang_rhys_factor": 18.5, "classical_barrier_to_nonradiative_capture_eV": 0.48, "emission_peak_if_radiative_eV": 1.14, "emission_width_at_300_K_eV": 0.47}}, "structure": {"cell": {"a": 6.785, "b": 8.032, "c": 6.525}, "sites": [["Cd", "4a", 0.0887, 0.1227, 0], ["Be", "4a", 0.0719, 0.6258, 0.0014], ["Se", "4a", 0.0534, 0.5982, 0.6575], ["Se", "4a", 0.109, 0.1518, 0.5961]], "relaxed_in": "r²SCAN", "starting_structure": "a calculated one from the Alexandria database"}, "ground_state": {"method": "r²SCAN", "program": "our DFT code", "energy_above_hull_meV_per_atom": 26, "magnetic_order": "none"}, "notes_on_the_results": {"notes": ["Aligned by the mean electrostatic potential, HSE06's valence-band top lies 0.30 eV below r²SCAN's, and its conduction-band bottom 0.13 eV above r²SCAN's, whose gap is 2.38 eV with the supercell's settings. Unless it is said below, a deep level stays put while those edges move, so its depth changes by that edge's shift.", "The level (+1/−1) takes more than one electron at once, but there the charge 0 lies 0.04 eV higher, so near that a negative U isn't shown.", "At a charge of +2, it has 3 Se at 2.15 Å and 2 Be at 2.49 to 2.60 Å. At a charge of +1, with one unpaired electron and 65% of the atoms' spin on one Cd, one Be and one Se, it has 3 Se at 2.22 Å, 1 Cd at 2.39 Å and 1 Be at 2.65 Å. At a charge of −1, with one unpaired electron and 57% of the atoms' spin on one Be and two Cd, it has 2 Se at 2.11 to 2.28 Å, 2 Cd at 2.33 to 2.39 Å and 1 Be at 2.41 Å, and one Se atom has moved 1.1 Å away from it.", "At a charge of 0 it or the atoms near it can rearrange, but the best such structure that was found misses being stable by 0.04 eV where it comes nearest: it has 3 Se at 2.25 to 2.32 Å, 2 Be at 2.40 to 2.52 Å and 1 Cd at 2.43 Å, and one Cd atom has moved 0.8 Å towards it.", "These energies put the crystal 26 meV per atom above its competing phases of other formulas, which is within the functional's error, so it is taken as level with them, which narrows the chemical potentials' range or fixes them. From its element at 0 K, whatever else that would form, it costs 0.35 eV less.", "At a charge of +1 the defect can capture a hole from the valence-band top, which frees 1.81 eV. The atoms then move, by 5.2 amu^½ Å in mass-weighted distance, and give 0.67 eV to phonons, so the emission peaks at 1.14 eV. Of that relaxation, 0.09 eV is the correction for the cell's size, mostly for the ions' polarisation beyond it. The motion and its forces are only those within the cell. By the forces that set off that motion, the phonons' mean energy is 36 meV, and so the Huang–Rhys factor is 19. That makes the band 0.37 eV wide at half its height in the cold, and 0.47 eV at 300 K. The two states' parabolas cross 0.48 eV up, which is the classical barrier to capture without light. Any error in HSE06's gap passes into these energies. Stiff modes rule the phonons' mean energy, so the Huang–Rhys factor is a lower bound. In our tests in GaN, this method's emission peaks were 0.15 to 0.9 eV too low.", "At a charge of −1 the defect has more electrons than its kind usually holds. The extra electrons may be trapped on the host's atoms beside it, and no run shows whether they would be lower if trapped far away.", "With the Fermi level at the valence-band top, the formation energy is 16.50 eV at a charge of −4. By these runs that charge is never stable, and in a larger cell the defect may not keep it.", "With the Fermi level less than 0.28 eV above the valence-band top its energy is below zero, so it would form until it had pushed the Fermi level back.", "Each charge's spin was chosen at a k-point that splits degenerate levels, and in PBEsol unless another came close there, so a higher one may be the true one. Only its likeliest places were calculated, so a lower one may have been missed. Only the nearest neighbours are listed, so longer bonds may be left out. HSE06 often makes so wide a gap too narrow, by a few tenths of an eV or, in the widest, by over 2 eV, so levels may lie further from one edge or both than is given, and one just inside the true gap may be missed. The edges' error also passes into the formation energies of charged states, and of those with a shallow or localised carrier."], "on_the_method": {"known_error": "This sort of defect wasn't checked systematically, but donors' levels deeper than 0.1 eV were 0.4 eV from measured ones on average, and anion vacancies' 0.6 eV; formation energies were 0.5 eV off for Schottky and Frenkel pairs, nearly all in halides, and a like calculation of neutral oxygen vacancies was 0.8 eV off."}}, "run_times": {"this_property": ["Our DFT code, r²SCAN single point (16 atoms, 36 k-points): 16 s on 4 vCPUs (AMD EPYC).", "Our DFT code, HSE06 single point (16 atoms, 36 k-points): 1.8 min on 16 vCPUs (AMD EPYC).", "Our DFT code, r²SCAN single point with band energies (16 atoms, 54 k-points, bands at 4 k-points): 22 s on 4 vCPUs (AMD EPYC).", "Our DFT code, r²SCAN DFPT Γ-point phonons, permittivity and Born charges with their ground state (16 atoms, 48 k-points, further k-points of its own for the field's response): 2.9 min on 16 vCPUs (AMD EPYC).", "pydefect, finite-size charge corrections, 22 runs: 2 to 3 s each on 4 vCPUs (AMD EPYC), summing to 51 s.", "Its runs, timed or not, include those on the perfect crystal, and any on an element, but not those behind its hull of competing phases."]}}